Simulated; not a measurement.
{"formula": "Ti2CuSb3", "space_group": "P-4m2", "property": "Mössbauer parameters", "of": {"nucleus": "121Sb"}, "method": {"name": "r²SCAN", "program": "dft", "known_error": "In our tests its isomer shifts missed 16 measured ones by 0.5 mm/s on average, and its quadrupole couplings missed 83 measured ones of various elements, three of them Sb's, by 10% in the median."}, "notes": ["The parameters are for atoms at rest. Velocities are for the γ ray of 37.13 keV. The coupling is eQVzz, for the ground level's tabulated quadrupole moment Q of −543 mb (Stone, IAEA, INDC(NDS)-0833, 2021). A site's number counts its element's sites in the structure's order.", "The hyperfine field rests on the calculated magnetic order, leaves out its orbital and dipolar parts, and isn't given as a value. At Sb in Pd₂MnSb it was 15% too large (Phys. Rev. C 13, OSTI 7362589).", "The isomer shift is against InSb, from the density at the nucleus by a straight line that is fitted to the measured shifts of 16 sites. In our tests that line put InSb itself at +0.47 mm/s, and not at zero. How well it ranks similar crystals hasn't been tested.", "Spin–orbit coupling is left out, which can move the gradients at and beside Sb. In our tests it moved some heavy elements' by next to nothing, and Bi's in Bi₂Se₃ by over half.", "The gradients are those of the magnetic state, whose order, uneven filling of the orbitals or slight distortion can give a site a gradient or an asymmetry that the structure's symmetry forbids."], "caution": "The crystal's structure or ground state is in some doubt; see the notes after the results.", "values": {"sites": {"Sb1": {"isomer_shift_mm_per_s": 1.02, "quadrupole_coupling_mm_per_s": 5.39, "Vzz_1e21_V_per_m2": -12.3, "asymmetry": 0, "Vzz_axis": "along c", "contact_hyperfine_field_T": null}, "Sb2": {"isomer_shift_mm_per_s": 0.07, "quadrupole_coupling_mm_per_s": -4.36, "Vzz_1e21_V_per_m2": 9.95, "asymmetry": 0.32, "Vzz_axis": "along c (towards a neighbouring Ti)", "contact_hyperfine_field_T": null}}, "mean_isomer_shift_mm_per_s": 0.39}, "structure": {"cell": {"a": 3.782, "c": 8.285}, "sites": [["Ti", "2g", 0, 0.5, 0.2631], ["Cu", "1a", 0, 0, 0], ["Sb", "1b", 0.5, 0.5, 0], ["Sb", "2g", 0, 0.5, 0.6249]], "relaxed_in": "r²SCAN", "starting_structure": "a calculated one from the Materials Project"}, "ground_state": {"method": "r²SCAN", "program": "dft", "energy_above_hull_meV_per_atom": 71, "magnetic_order": "ferromagnetic", "kind_of_order_is_decided_in_this_method": false}, "notes_on_the_results": {"notes": ["At Sb1 the calculation gives a contact hyperfine field of −6.7 T, counted as positive along the crystal's net spin moment.", "At Sb2 the calculation gives a contact hyperfine field of −4.5 T, counted as positive along the crystal's net spin moment.", "By Löwdin's projections, Sb1's valence shell holds 1.65 s and 3.78 p electrons, of which the p orbital along the axis of Vzz holds 1.29 electrons, and the two across it 1.25 each on average; Sb2's valence shell holds 1.67 s and 3.62 p electrons, of which the p orbital along the axis of Vzz holds 1.17 electrons, and the two across it 1.22 each on average. These counts move charge from anions to cations, so they compare only between sites with like neighbours, and to about 0.03 electron. In our tests an imbalance of under 0.2 electron followed the gradient poorly. In a few test crystals an s electron was worth about −19 mm/s of shift, and a p electron +1.", "The remaining notes are on the crystal's structure and ground state.", "The magnetic order is undecided, since the lowest states are too close to rank with confidence. DFT often gives a metal weak moments that the real one lacks, so this one's may not be real."]}, "run_times": {"this_property": ["r²SCAN single point with electric field gradients, 2 runs (6 atoms, spin-polarised): 66 s (3,150 k-points) and 82 s (1,568 k-points) on 16 vCPUs (AMD EPYC).", "r²SCAN single point (6 atoms, 784 k-points, spin-polarised): 1.9 min on 4 vCPUs (AMD EPYC).", "Together these used 47 vCPU-minutes."]}}